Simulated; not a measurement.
{"formula": "Sr2BiScO6", "space_group": "P2_1/c", "property": "point defect", "of": {"defect": "Sr on Sc's site"}, "method": {"name": "r²SCAN supercell at one k-point, searched from several starting structures in PBEsol, corrected for its size, and set against HSE06's band edges", "program": "VASP 6.6.1, with our DFT code for the band edges and the permittivity, and pydefect 0.10.1 for the correction", "known_error": "This sort of defect wasn't checked systematically, but donors' levels deeper than 0.1 eV were 0.4 eV from measured ones on average, and anion vacancies' 0.6 eV, and localised holes were up to 0.8 eV too deep; formation energies were 0.5 eV off for Schottky and Frenkel pairs, nearly all in halides, and a like calculation of neutral oxygen vacancies was 0.8 eV off."}, "notes": ["Charges from +3 to −1 were calculated, in a supercell of 80 atoms whose images lie 11.6 Å apart. There, at one mean-value k-point, away from Γ, VASP relaxed 15 defect structures with PBEsol, and then, with r²SCAN, the best at each charge that the defect held. A relaxation stops, often at its first step in the second functional, once it is predicted to gain under 4 meV more in the first or 8 meV in the second, and that gain is counted. One that runs out of steps may have up to 50 meV left. The size correction (after Kumagai and Oba) uses a static permittivity of 19 to 22 by axis.", "This Sr has no valence electron left to give once the defect's charge is −1, so at +1 the further holes are on the host's atoms, some of which may have formed a new bond. Only the nearest neighbours are listed, so longer bonds may be left out. In such a compound of Bi, HSE06's gap may be too wide as well as too narrow, and the levels' depths err with it. The edges' error also passes into the formation energies of charged states, and of those with a shallow or localised carrier.", "The remaining notes are on the crystal's structure and ground state.", "The gap in r²SCAN is typically 20 to 30% too narrow, by our tests."], "caution": "Some of these results are doubtful; see the notes after them.", "values": {"host_band_gap_eV": 3.71, "stable_charges": [1, 0, -1], "further_charges_may_be_stable": true, "transition_levels": [{"charges": "+1/0", "above_valence_band_eV": null, "below_conduction_band_eV": null}, {"charges": "0/-1", "above_valence_band_eV": 1.04, "below_conduction_band_eV": 2.67, "kind": "hole localised at the defect"}], "formation_energy_with_fermi_level_at_valence_band_top_eV": {"+1": 2.13, "0": 2.42, "-1": 3.45}, "formation_energy_with_fermi_level_in_mid_gap_eV": 1.6, "growth_for_these_energies": {"favours_the_defect": "most", "chemical_potentials_from_elements_at_0_K_eV": {"Sr": -4.85, "Sc": -8.48}, "in_equilibrium_with": ["O₂ gas at 1000 K and 1 bar", "solid SrO from the Materials Project", "solid Sr₂Bi₂O₅ from the Materials Project"]}, "opposite_growth": {"chemical_potentials_from_elements_at_0_K_eV": {"Sr": -5.25, "Sc": -7.99}, "in_equilibrium_with": ["O₂ gas at 1000 K and 1 bar", "solid Sc₂O₃ from the Materials Project", "solid SrBi₂O₄ from the Materials Project"], "adds_to_formation_energy_eV": 0.89}, "unpaired_electrons": {"+1": 0, "0": 1, "-1": 0}, "capture_of_a_carrier": {"charge_before": 0, "captures": "electron", "zero_phonon_line_eV": 2.67, "relaxation_energy_eV": 1.31, "mean_phonon_energy_meV": 50, "huang_rhys_factor": 26.1, "classical_barrier_to_nonradiative_capture_eV": 0.35, "emission_peak_if_radiative_eV": 1.36, "emission_width_at_300_K_eV": 0.7}}, "structure": {"cell": {"a": 5.784, "b": 5.827, "c": 10.031, "beta": 125.2}, "sites": [["Sr", "4e", 0.2572, 0.0334, 0.7501], ["Bi", "2a", 0, 0, 0], ["Sc", "2d", 0.5, 0, 0.5], ["O", "4e", 0.1758, 0.0187, 0.2499], ["O", "4e", 0.2512, 0.7135, 0.0391], ["O", "4e", 0.3257, 0.2134, 0.0391]], "relaxed_in": "r²SCAN", "starting_structure": "a calculated one from the Alexandria database"}, "ground_state": {"method": "r²SCAN", "program": "our DFT code", "energy_above_hull_meV_per_atom": 0, "magnetic_order": "none"}, "notes_on_the_results": {"notes": ["Aligned by the mean electrostatic potential, HSE06's valence-band top lies 0.75 eV below r²SCAN's, and its conduction-band bottom 0.35 eV above r²SCAN's, whose gap is 2.60 eV with the supercell's settings. These values leave out spin–orbit coupling, which widens the ground state's gap by 0.04 eV. Unless it is said below, a deep level stays put while those edges move, so its depth changes by that edge's shift.", "The level (+1/0) isn't settled, since if the localised hole comes out too deep, it comes out too near the valence band. The crossing (+1/−1) doesn't depend on that, and lies 0.66 eV above the valence-band top. At the level (0/−1) the hole is localised on a pair of O that were 2.85 Å apart. Its energy is taken from the orbital that it empties, in the distorted cell with that orbital filled, since r²SCAN would spread it out, and moves with the valence-band top from r²SCAN to HSE06.", "At a charge of −1, it has 6 O at 2.31 Å, where Sc had 6 O at 2.10 Å. At a charge of +1, it has 6 O at 2.24 to 2.35 Å, where Sc had 6 O at 2.10 Å, and one O atom has moved 1.3 Å off its site. At a charge of 0 the defect has the localised hole. It is shared by two O, which close from 2.85 to 2.39 Å and hold 46% and 42% of its orbital.", "At a charge of 0 the defect can capture an electron from the conduction-band bottom, which frees 2.67 eV. The atoms then move, by 4.0 amu^½ Å in mass-weighted distance, and give 1.31 eV to phonons, so the emission peaks at 1.36 eV. Of that relaxation, 0.32 eV is the correction for the cell's size, mostly for the ions' polarisation beyond it. The motion and its forces are only those within the cell. By the forces that set off that motion, the phonons' mean energy is 50 meV, and so the Huang–Rhys factor is 26. That makes the band 0.60 eV wide at half its height in the cold, and 0.70 eV at 300 K. The two states' parabolas cross 0.35 eV up, which is the classical barrier to capture without light. Any error in HSE06's gap passes into these energies. Stiff modes rule the phonons' mean energy, so the Huang–Rhys factor is a lower bound. The electron is taken from its band's edge, though by this method it first traps itself in this crystal, by 0.53 eV, which would lower the zero-phonon line by as much. In our tests in GaN, this method's emission peaks were 0.15 to 0.9 eV too low.", "These further numbers aren't settled. A state at a charge of +2 isn't counted, since this method can't put a further, loosely held hole on the same footing as the trapped first one. If it is counted, then by r²SCAN's own states, at +3, +2, +1, 0 and −1, without the trapped one, (+2/−1) lies 0.77 eV above the valence-band top.", "By this method a hole also traps itself in the perfect crystal, by 0.48 eV, so no more than the rest of its depth binds it to the defect.", "These numbers aren't settled, and are only for information. Counted from the valence-band top, the runs put the level (+1/0) at 0.28 eV.", "O₂ is taken as no richer than at 1000 K and 1 bar, and all else is at 0 K. With the Fermi level less than 0.25 eV below the conduction-band bottom its energy is below zero, so it would form until it had pushed the Fermi level back."]}, "run_times": {"this_property": ["Our DFT code, r²SCAN single point (20 atoms, 36 k-points): 10 s on 4 vCPUs (Intel Xeon).", "Our DFT code, HSE06 single point with band energies (20 atoms, 36 k-points, bands at 5 k-points): 91 s on 16 vCPUs (Intel Xeon).", "Our DFT code, r²SCAN single point with band energies (20 atoms, 64 k-points, bands at 4 k-points): 52 s on 4 vCPUs (Intel Xeon).", "Our DFT code, r²SCAN DFPT Γ-point phonons, permittivity and Born charges with their ground state (20 atoms, 60 k-points, 144-point k-mesh for the field's response in a reduced basis): 12 min on 16 vCPUs (Intel Xeon).", "pydefect, finite-size charge corrections, 19 runs: 2 to 3 s each on 4 vCPUs (AMD EPYC), summing to 45 s.", "Its runs, timed or not, include those on the perfect crystal, and any on an element, but not those behind its hull of competing phases."]}}